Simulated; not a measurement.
{"series": "Permittivity and gap: rutile TiO₂ with 2 M for Ti and 1 O vacancy in 8 formula units, in the lowest arrangement found, as a (110) film clamped to the lattice of IrO₂", "what_changes": "M", "about": "These values are gathered from the members' own records, and the series may have further members that aren't given here. A pair of members is compared in the methods that have both. The methods disagree on it if two put it in opposite orders, each by more than any stated margin, and it's otherwise too close to tell if one is within that margin. Signs are counted likewise. A percentage is null where the mean size is within the margin. Agreement between methods doesn't show that they're right.", "quantities": [{"quantity": "1000 over the static permittivity normal to the film", "methods_and_checks": ["DFT in VASP at 0 K, in small ordered cells, from structures that the learned potential PET-MAD proposed. Each functional has its own relaxations. A ferroelectric cell's permittivity is that of one frozen domain. So a dopant or strain that makes it more polar can lower it here, and yet raise it at room temperature, by bringing the Curie point nearer. No such permittivity has a check against measurements. Of the checks against measurements that bear on such cells, r²SCAN+rVV10 passed 1 and missed 4, as the members' records say. It missed the check of changes with doping and alloying. A doped cell is one arrangement in one shape of cell, either of which can decide the sign of a change. Undoped rutile TiO₂ is much too soft here. Its permittivity in r²SCAN+rVV10 is about 270 along a and 440 along c, against a measured 90 and 167 at room temperature, and 115 and 251 at 4 K (Samara and Peercy). So it probably turns polar too readily with strain or dopants. In PBEsol even the stress-free crystal distorts, by its vibration at (½, ½, ¼), which the real one doesn't."], "members": [{"member": "Al", "note": "As the cell repeats, its added Al atoms form endless sheets of sites under 4.7 Å apart. By formal charges, its ions' shifts give a polarisation in µC/cm² of 22.9 in r²SCAN+rVV10, 24 in PBEsol and 23 in the LDA. Since the film keeps the shear of its dopants' order, lengths in its plane differ by up to 1.5% in r²SCAN+rVV10 from those of an unsheared film on that electrode, whose permittivity could differ by tens of percent. Its own record lists a doubt.", "r²SCAN+rVV10": 31.8, "PBEsol": 33.5, "LDA": 30.7}, {"member": "Ga", "note": "As the cell repeats, its added Ga atoms form endless rows of sites under 4.7 Å apart. By formal charges, its ions' shifts give a polarisation in µC/cm² of 17.7 in r²SCAN+rVV10, 19.6 in PBEsol and 18.5 in the LDA. Since the film keeps the shear of its dopants' order, lengths in its plane differ by up to 1.6% in r²SCAN+rVV10 from those of an unsheared film on that electrode, whose permittivity could differ by tens of percent. Its own record lists a doubt.", "r²SCAN+rVV10": 12.9, "PBEsol": 12.5, "LDA": 13.8}, {"member": "Sc", "note": "As the cell repeats, its added Sc atoms form endless sheets of sites under 4.7 Å apart. By formal charges, its ions' shifts give a polarisation in µC/cm² of 11.6 in r²SCAN+rVV10, 12.5 in PBEsol and 10.1 in the LDA. Since the film keeps the shear of its dopants' order, lengths in its plane differ by up to 3.1% in r²SCAN+rVV10 from those of an unsheared film on that electrode, whose permittivity could differ by tens of percent. Its own record lists a doubt.", "r²SCAN+rVV10": 53.2, "PBEsol": 52.5, "LDA": 47.0}, {"member": "Y", "note": "As the cell repeats, its added Y atoms form endless sheets of sites under 4.7 Å apart. By formal charges, its ions' shifts give a polarisation in µC/cm² of 2.9 in r²SCAN+rVV10, 2.1 in PBEsol and 13.4 in the LDA. Since the film keeps the shear of its dopants' order, lengths in its plane differ by up to 5.3% in r²SCAN+rVV10 from those of an unsheared film on that electrode, whose permittivity could differ by tens of percent. The rutile cell ends in another form in the LDA than in r²SCAN+rVV10 and PBEsol, so their values are for different structures, in which some distances differ by about 0.8 Å or more, even at one volume. Its own record lists a doubt.", "r²SCAN+rVV10": 63.1, "PBEsol": 61.9, "LDA": 58.8}], "agreement": {"margin": 0.6, "all methods": {"on_each_member's_sign": {"agree": 4, "disagree": 0}, "on_each_pair's_order": {"agree": 6, "disagree": 0}}, "PBEsol against r²SCAN+rVV10": {"on_each_member's_sign": {"agree": 4, "disagree": 0}, "on_each_pair's_order": {"agree": 6, "disagree": 0}, "mean_difference": -0.15, "mean_absolute_difference_as_percent_of_the_mean_size": 2.5, "mean_absolute_difference_in_changes_between_members_as_percent_of_their_mean_size": 5.2}, "LDA against r²SCAN+rVV10": {"on_each_member's_sign": {"agree": 4, "disagree": 0}, "on_each_pair's_order": {"agree": 6, "disagree": 0}, "mean_difference": -2.68, "mean_absolute_difference_as_percent_of_the_mean_size": 7.8, "mean_absolute_difference_in_changes_between_members_as_percent_of_their_mean_size": 14.2}}}, {"quantity": "1000 over the mean static permittivity", "methods_and_checks": ["DFT in VASP at 0 K, in small ordered cells, from structures that the learned potential PET-MAD proposed. Each functional has its own relaxations. A ferroelectric cell's permittivity is that of one frozen domain. So a dopant or strain that makes it more polar can lower it here, and yet raise it at room temperature, by bringing the Curie point nearer. No such permittivity has a check against measurements. Of the checks against measurements that bear on such cells, r²SCAN+rVV10 passed 1 and missed 4, as the members' records say. It missed the check of changes with doping and alloying. A doped cell is one arrangement in one shape of cell, either of which can decide the sign of a change. Undoped rutile TiO₂ is much too soft here. Its permittivity in r²SCAN+rVV10 is about 270 along a and 440 along c, against a measured 90 and 167 at room temperature, and 115 and 251 at 4 K (Samara and Peercy). So it probably turns polar too readily with strain or dopants. In PBEsol even the stress-free crystal distorts, by its vibration at (½, ½, ¼), which the real one doesn't."], "members": [{"member": "Al", "note": "As the cell repeats, its added Al atoms form endless sheets of sites under 4.7 Å apart. By formal charges, its ions' shifts give a polarisation in µC/cm² of 22.9 in r²SCAN+rVV10, 24 in PBEsol and 23 in the LDA. Since the film keeps the shear of its dopants' order, lengths in its plane differ by up to 1.5% in r²SCAN+rVV10 from those of an unsheared film on that electrode, whose permittivity could differ by tens of percent. Its own record lists a doubt.", "r²SCAN+rVV10": 28.0, "PBEsol": 27.6, "LDA": 26.2}, {"member": "Ga", "note": "As the cell repeats, its added Ga atoms form endless rows of sites under 4.7 Å apart. By formal charges, its ions' shifts give a polarisation in µC/cm² of 17.7 in r²SCAN+rVV10, 19.6 in PBEsol and 18.5 in the LDA. Since the film keeps the shear of its dopants' order, lengths in its plane differ by up to 1.6% in r²SCAN+rVV10 from those of an unsheared film on that electrode, whose permittivity could differ by tens of percent. Its own record lists a doubt.", "r²SCAN+rVV10": 12.6, "PBEsol": 12.7, "LDA": 13.3}, {"member": "Sc", "note": "As the cell repeats, its added Sc atoms form endless sheets of sites under 4.7 Å apart. By formal charges, its ions' shifts give a polarisation in µC/cm² of 11.6 in r²SCAN+rVV10, 12.5 in PBEsol and 10.1 in the LDA. Since the film keeps the shear of its dopants' order, lengths in its plane differ by up to 3.1% in r²SCAN+rVV10 from those of an unsheared film on that electrode, whose permittivity could differ by tens of percent. Its own record lists a doubt.", "r²SCAN+rVV10": 26.5, "PBEsol": 24.5, "LDA": 24.8}, {"member": "Y", "note": "As the cell repeats, its added Y atoms form endless sheets of sites under 4.7 Å apart. By formal charges, its ions' shifts give a polarisation in µC/cm² of 2.9 in r²SCAN+rVV10, 2.1 in PBEsol and 13.4 in the LDA. Since the film keeps the shear of its dopants' order, lengths in its plane differ by up to 5.3% in r²SCAN+rVV10 from those of an unsheared film on that electrode, whose permittivity could differ by tens of percent. The rutile cell ends in another form in the LDA than in r²SCAN+rVV10 and PBEsol, so their values are for different structures, in which some distances differ by about 0.8 Å or more, even at one volume. Its own record lists a doubt.", "r²SCAN+rVV10": 19.6, "PBEsol": 19.9, "LDA": 30.3}], "agreement": {"margin": 0.4, "all methods": {"on_each_member's_sign": {"agree": 4, "disagree": 0}, "on_each_pair's_order": {"agree": 4, "disagree": 2}}, "PBEsol against r²SCAN+rVV10": {"on_each_member's_sign": {"agree": 4, "disagree": 0}, "on_each_pair's_order": {"agree": 6, "disagree": 0}, "mean_difference": -0.5, "mean_absolute_difference_as_percent_of_the_mean_size": 3.2, "mean_absolute_difference_in_changes_between_members_as_percent_of_their_mean_size": 13.9}, "LDA against r²SCAN+rVV10": {"on_each_member's_sign": {"agree": 4, "disagree": 0}, "on_each_pair's_order": {"agree": 4, "disagree": 2}, "mean_difference": 1.98, "mean_absolute_difference_as_percent_of_the_mean_size": 17.2, "mean_absolute_difference_in_changes_between_members_as_percent_of_their_mean_size": 75.1}}}, {"quantity": "the permittivity between fields of ±1 MV/cm normal to the film", "methods_and_checks": ["DFT in VASP at 0 K, in small ordered cells, from structures that the learned potential PET-MAD proposed. Each functional has its own relaxations. Of the checks against measurements that bear on such cells, r²SCAN+rVV10 passed none and missed 1, as the members' records say. A doped cell is one arrangement in one shape of cell, either of which can decide the sign of a change."], "members": [{"member": "Al", "note": "As the cell repeats, its added Al atoms form endless sheets of sites under 4.7 Å apart. Since the film keeps the shear of its dopants' order, lengths in its plane differ by up to 1.5% in r²SCAN+rVV10 from those of an unsheared film on that electrode, whose permittivity could differ by tens of percent. Its own record lists a doubt.", "r²SCAN+rVV10": 31.5, "PBEsol": 30.1, "LDA": 32.8}, {"member": "Ga", "note": "As the cell repeats, its added Ga atoms form endless rows of sites under 4.7 Å apart. Since the film keeps the shear of its dopants' order, lengths in its plane differ by up to 1.6% in r²SCAN+rVV10 from those of an unsheared film on that electrode, whose permittivity could differ by tens of percent. Its own record lists a doubt.", "r²SCAN+rVV10": 84.5, "PBEsol": 88.3, "LDA": 78.4}, {"member": "Sc", "note": "As the cell repeats, its added Sc atoms form endless sheets of sites under 4.7 Å apart. Since the film keeps the shear of its dopants' order, lengths in its plane differ by up to 3.1% in r²SCAN+rVV10 from those of an unsheared film on that electrode, whose permittivity could differ by tens of percent. Its own record lists a doubt.", "r²SCAN+rVV10": 18.8, "PBEsol": 19.0, "LDA": 21.3}, {"member": "Y", "note": "As the cell repeats, its added Y atoms form endless sheets of sites under 4.7 Å apart. Since the film keeps the shear of its dopants' order, lengths in its plane differ by up to 5.3% in r²SCAN+rVV10 from those of an unsheared film on that electrode, whose permittivity could differ by tens of percent. The rutile cell ends in another form in the LDA than in r²SCAN+rVV10 and PBEsol, so their values are for different structures, in which some distances differ by about 0.8 Å or more, even at one volume. Its own record lists a doubt.", "r²SCAN+rVV10": 15.9, "PBEsol": 16.1, "LDA": 17.1}], "agreement": {"margin": 2.4, "all methods": {"on_each_member's_sign": {"agree": 4, "disagree": 0}, "on_each_pair's_order": {"agree": 6, "disagree": 0}}, "PBEsol against r²SCAN+rVV10": {"on_each_member's_sign": {"agree": 4, "disagree": 0}, "on_each_pair's_order": {"agree": 6, "disagree": 0}, "mean_difference": 0.7, "mean_absolute_difference_as_percent_of_the_mean_size": 3.7, "mean_absolute_difference_in_changes_between_members_as_percent_of_their_mean_size": 7.1}, "LDA against r²SCAN+rVV10": {"on_each_member's_sign": {"agree": 4, "disagree": 0}, "on_each_pair's_order": {"agree": 6, "disagree": 0}, "mean_difference": -0.275, "mean_absolute_difference_as_percent_of_the_mean_size": 7.4, "mean_absolute_difference_in_changes_between_members_as_percent_of_their_mean_size": 11.9}}}, {"quantity": "the gap, in eV", "methods_and_checks": ["DFT in VASP at 0 K, in small ordered cells, from structures that the learned potential PET-MAD proposed. Each functional has its own relaxations, but for the hybrids and any G₀W₀, which are on the r²SCAN+rVV10 structures. Of the checks against measurements that bear on such cells, HSE06 passed 1 and missed none, as the members' records say. A doped cell is one arrangement in one shape of cell, either of which can decide the sign of a change."], "members": [{"member": "Al", "note": "As the cell repeats, its added Al atoms form endless sheets of sites under 4.7 Å apart. Since the film keeps the shear of its dopants' order, lengths in its plane differ by up to 1.5% in r²SCAN+rVV10 from those of an unsheared film on that electrode, whose permittivity could differ by tens of percent. Its own record lists a doubt.", "r²SCAN+rVV10": 2.61, "PBEsol": 2.24, "LDA": 2.22, "HSE06": 3.86, "dielectric-dependent hybrid": 3.85}, {"member": "Ga", "note": "As the cell repeats, its added Ga atoms form endless rows of sites under 4.7 Å apart. Since the film keeps the shear of its dopants' order, lengths in its plane differ by up to 1.6% in r²SCAN+rVV10 from those of an unsheared film on that electrode, whose permittivity could differ by tens of percent. Its own record lists a doubt.", "r²SCAN+rVV10": 2.41, "PBEsol": 2.03, "LDA": 1.99, "HSE06": 3.63, "dielectric-dependent hybrid": 3.46}, {"member": "Sc", "note": "As the cell repeats, its added Sc atoms form endless sheets of sites under 4.7 Å apart. Since the film keeps the shear of its dopants' order, lengths in its plane differ by up to 3.1% in r²SCAN+rVV10 from those of an unsheared film on that electrode, whose permittivity could differ by tens of percent. Its own record lists a doubt.", "r²SCAN+rVV10": 2.86, "PBEsol": 2.48, "LDA": 2.4, "HSE06": 4.12, "dielectric-dependent hybrid": 4.08}, {"member": "Y", "note": "As the cell repeats, its added Y atoms form endless sheets of sites under 4.7 Å apart. Since the film keeps the shear of its dopants' order, lengths in its plane differ by up to 5.3% in r²SCAN+rVV10 from those of an unsheared film on that electrode, whose permittivity could differ by tens of percent. The rutile cell ends in another form in the LDA than in r²SCAN+rVV10 and PBEsol, so their values are for different structures, in which some distances differ by about 0.8 Å or more, even at one volume. Its own record lists a doubt.", "r²SCAN+rVV10": 3.08, "PBEsol": 2.68, "LDA": 2.43, "HSE06": 4.32, "dielectric-dependent hybrid": 4.37}], "agreement": {"margin": 0.02, "all methods": {"on_each_member's_sign": {"agree": 4, "disagree": 0}, "on_each_pair's_order": {"agree": 6, "disagree": 0}}, "PBEsol against r²SCAN+rVV10": {"on_each_member's_sign": {"agree": 4, "disagree": 0}, "on_each_pair's_order": {"agree": 6, "disagree": 0}, "mean_difference": -0.382, "mean_absolute_difference_as_percent_of_the_mean_size": 14.0, "mean_absolute_difference_in_changes_between_members_as_percent_of_their_mean_size": 4.0}, "LDA against r²SCAN+rVV10": {"on_each_member's_sign": {"agree": 4, "disagree": 0}, "on_each_pair's_order": {"agree": 6, "disagree": 0}, "mean_difference": -0.48, "mean_absolute_difference_as_percent_of_the_mean_size": 17.5, "mean_absolute_difference_in_changes_between_members_as_percent_of_their_mean_size": 36.3}, "HSE06 against r²SCAN+rVV10": {"on_each_member's_sign": {"agree": 4, "disagree": 0}, "on_each_pair's_order": {"agree": 6, "disagree": 0}, "mean_difference": 1.24, "mean_absolute_difference_as_percent_of_the_mean_size": 45.3, "mean_absolute_difference_in_changes_between_members_as_percent_of_their_mean_size": 5.8}, "dielectric-dependent hybrid against r²SCAN+rVV10": {"on_each_member's_sign": {"agree": 4, "disagree": 0}, "on_each_pair's_order": {"agree": 6, "disagree": 0}, "mean_difference": 1.2, "mean_absolute_difference_as_percent_of_the_mean_size": 43.8, "mean_absolute_difference_in_changes_between_members_as_percent_of_their_mean_size": 32.7}}}]}